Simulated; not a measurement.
{"formula": "Tl4HoTm3S8", "space_group": "R-3m", "property": "relaxed structure and formation energy", "method": {"name": "r²SCAN+rVV10", "program": "our DFT code"}, "notes": ["A learned potential took the relaxation's first steps, and DFT finished it. No distortion of lower symmetry was looked for, except any that an order of spins or orbitals brings, so the crystal may be unstable against one.", "The values with spin–orbit coupling rest on a further run, with no atom moved. All the others leave it out. In our tests on six compounds, our DFT code and VASP differed by 0.01 eV per atom on average in the coupling's effect on the formation energy.", "The hull is built from a list of measured and predicted phases of these elements, in the same method. Most of those were relaxed by a learned potential and then loosely by DFT, which in a few left the potential's cell as it was.", "A label such as Tl1 counts that element's sites, in the structure's order.", "Our list of phases has no other structure of this formula, so none was compared.", "Ho and Tm are calculated as trivalent, with their 4f electrons held in the core, so those moments and levels are left out. Their PAW files are pslibrary's, regenerated with an added f projector that was set by agreement with VASP.", "Holding 4f in the core leaves false steps in formation energy from one lanthanide to the next. The energy above the hull mostly cancels these steps. A frozen 4f shell overstates the lanthanides' contraction. In our r²SCAN tests against measured cells, insulators' volumes were typically 2% too large with Pr or Nd and 1 to 2% too small with Dy to Tm, against 0.5% too large with Y, La or Lu. Tm's empty 4f level may really lie below the conduction band, and narrow the gap.", "The gap in r²SCAN+rVV10 is typically 20 to 30% too narrow, by our tests.", "With spin–orbit coupling a gap in r²SCAN+rVV10 is usually too narrow, so it needn't be nearer the real one than the gap without.", "Its values with spin–orbit coupling are our DFT code's without it, plus the changes that VASP finds in r²SCAN, since our DFT code can't add it with our PAW files that hold 4f electrons in the core."], "caution": "Some of these results are doubtful; see the notes after them.", "values": {"formation_energy_eV_per_atom": -1.742, "energy_above_hull_meV_per_atom": 0, "band_gap_eV": 1.52, "density_g_per_cm3": 7.24, "volume_Å3_per_atom": 25.02, "magnetic_order_without_4f_moments": "none", "formation_energy_with_spin_orbit_eV_per_atom": -1.706, "band_gap_with_spin_orbit_eV": 1.41, "dimensions_of_bonding": 3, "is_polar": false, "nearest_neighbours_Å": {"Tm–S": 2.7, "Ho–S": 2.72, "Tl–S": 3.19}, "neighbours": {"Tl1": "6 S at 3.19 Å [TlS₆ octahedron, angles 76 to 104°]", "Tl2": "6 S at 3.21 Å [TlS₆ octahedron, angles 76 to 104°]", "Ho": "6 S at 2.72 Å [HoS₆ octahedron, angles 87 to 93°]", "Tm": "6 S at 2.70 Å [TmS₆ octahedron, angles 87 to 93°]", "S1": "3 Tm at 2.70 Å and 3 Tl at 3.21 Å", "S2": "2 Tm at 2.70 Å, 1 Ho at 2.72 Å and 3 Tl (1 at 3.19 and 2 at 3.21 Å)"}, "shortest_distances_of_other_pairs_Å": {"Tl–Tl": 3.93, "Ho–Tm": 3.93, "Tm–Tm": 3.93}, "lowest_mixture_of_other_formulas": [{"formula": "TlTmS2", "space_group": "R-3m", "share_of_atoms": 0.75, "formation_energy_eV_per_atom": -1.743, "structure_is_from": "the Materials Project"}, {"formula": "TlHoS2", "space_group": "R-3m", "share_of_atoms": 0.25, "formation_energy_eV_per_atom": -1.741, "structure_is_from": "the Materials Project"}], "energy_above_that_mixture_meV_per_atom": 0}, "structure": {"cell": {"a": 7.869, "c": 22.393}, "sites": [["Tl", "3a", 0, 0, 0], ["Tl", "9e", 0.5, 0, 0], ["Ho", "3b", 0, 0, 0.5], ["Tm", "9d", 0.5, 0, 0.5], ["S", "6c", 0, 0, 0.2322], ["S", "18h", 0.1656, 0.8344, 0.1008]], "relaxed_in": "r²SCAN+rVV10", "before_relaxation": {"source": "a calculated one from the Alexandria database", "space_group": "R-3m", "cell": {"a": 7.969, "c": 22.579}, "sites": [["Tl", "3a", 0, 0, 0], ["Tl", "9e", 0.5, 0, 0], ["Ho", "3b", 0, 0, 0.5], ["Tm", "9d", 0.5, 0, 0.5], ["S", "6c", 0, 0, 0.2316], ["S", "18h", 0.1657, 0.8343, 0.1014]]}}, "notes_on_the_results": {"notes": ["Through its 6 S, Tl1 shares edges with 6 Tl and 6 Tm, and corners with 6 Ho. Through its 6 S, Tl2 shares edges with 6 Tl, 2 Ho and 4 Tm, and corners with 6 Tm. Through its 6 S, Ho shares edges with 6 Tl and 6 Tm, and corners with 6 Tl. Through its 6 S, Tm shares edges with 6 Tl, 2 Ho and 4 Tm, and corners with 6 Tl.", "The formation energy is relative to hcp Tl, hcp Ho (taken without spin, though weak 5d moments would lower that metal by about 20 meV per atom in r²SCAN with 4f frozen), hcp Tm (taken without spin, though weak 5d moments would lower that metal by about 25 meV per atom in r²SCAN with 4f frozen) and orthorhombic S₈.", "No moments survive from a start with parallel spins.", "Whether the band gap is direct is left open, since the calculated cell is nearly 4 copies of a smaller one, whose bands it folds together.", "In VASP's r²SCAN, the gap with spin–orbit coupling is 1.46 eV, against 1.58 eV without it. Its band edges weren't searched for again with spin–orbit coupling, so its gap with that may be too wide."], "on_the_method": {"known_error": "On compounds with a large volume per atom in our tests, it missed measured formation enthalpies by 0.06 eV per atom and volumes by 1.7% on average. Its competing phases and elements may have used any of our builds. Put on one zero, their energies agreed within 0.13 meV per atom in nine of ten, but about one magnetic run in fifty ended in another state."}}, "run_times": {"relaxation_and_ground_state": ["The learned potential PET-OMat, first guess at the structure, which DFT may not use (16 atoms): 9 s on 4 vCPUs (Intel Xeon).", "Our DFT code, r²SCAN+rVV10 single point (16 atoms, 25 k-points, spin-polarised): 26 s on 4 vCPUs (Intel Xeon).", "Our DFT code, r²SCAN+rVV10 relaxation, 2 runs (16 atoms): 4 s (100 k-points, 2 steps) and 12 s (25 k-points, 5 steps) on 16 vCPUs.", "Our DFT code, r²SCAN+rVV10 single point with band energies (16 atoms, 25 k-points, bands at 38 k-points): 4 s on 16 vCPUs (AMD EPYC).", "Our DFT code, r²SCAN+rVV10 single point with band energies (16 atoms, 25 k-points, bands at 7 k-points): 18 s on 4 vCPUs (Intel Xeon)."]}}